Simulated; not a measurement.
{"formula": "LiBaGaSb2", "space_group": "I-4m2", "property": "Mössbauer parameters", "of": {"nucleus": "121Sb"}, "method": {"name": "r²SCAN+rVV10", "program": "dft", "known_error": "In our tests its isomer shifts missed 16 measured ones by 0.5 mm/s on average, and its quadrupole couplings missed 83 measured ones of various elements, three of them Sb's, by 10% in the median."}, "notes": ["The parameters are for atoms at rest. Velocities are for the γ ray of 37.13 keV. The coupling is eQVzz, for the ground level's tabulated quadrupole moment Q of −543 mb (Stone, IAEA, INDC(NDS)-0833, 2021).", "The isomer shift is against InSb, from the density at the nucleus by a straight line that is fitted to the measured shifts of 16 sites. In our tests that line put InSb itself at +0.47 mm/s, and not at zero. How well it ranks similar crystals hasn't been tested.", "Spin–orbit coupling is left out, which can move the gradients at and beside Sb. In our tests it moved some heavy elements' by next to nothing, and Bi's in Bi₂Se₃ by over half.", "The remaining notes are on the crystal's structure and ground state.", "With spin–orbit coupling a gap in r²SCAN+rVV10 is usually too narrow, so it needn't be nearer the real one than the gap without."], "caution": "The crystal's structure or ground state is in some doubt; see the notes after the results.", "values": {"sites": {"Sb": {"isomer_shift_mm_per_s": 0.39, "quadrupole_coupling_mm_per_s": 12.28, "Vzz_1e21_V_per_m2": -28.0, "asymmetry": 0.42, "Vzz_axis": "at right angles to c"}}}, "structure": {"cell": {"a": 4.376, "c": 14.396}, "sites": [["Li", "2a", 0, 0, 0], ["Ba", "2c", 0, 0.5, 0.25], ["Ga", "2b", 0, 0, 0.5], ["Sb", "4f", 0, 0.5, 0.6163]], "relaxed_in": "r²SCAN+rVV10", "starting_structure": "a calculated one from the Alexandria database"}, "ground_state": {"method": "r²SCAN+rVV10", "program": "dft", "energy_above_hull_meV_per_atom": 13, "magnetic_order": "none"}, "notes_on_the_results": {"notes": ["By Löwdin's projections, Sb's valence shell holds 1.53 s and 3.83 p electrons, of which the p orbital along the axis of Vzz holds 1.52 electrons, and the two across it 1.16 each on average. These counts move charge from anions to cations, so they compare only between sites with like neighbours, and to about 0.03 electron. In our tests such counts followed large changes of a gradient, but not always those of about 10%. In a few test crystals an s electron was worth about −19 mm/s of shift, and a p electron +1.", "The remaining notes are on the crystal's structure and ground state.", "In r²SCAN+rVV10, a gap as narrow as this crystal's is often half the real one, or less."]}, "run_times": {"this_property": ["r²SCAN+rVV10 single point with electric field gradients (5 atoms, 288 k-points): 13 s on 4 vCPUs (Intel Xeon).", "r²SCAN+rVV10 single point (5 atoms, 288 k-points): 16 s on 4 vCPUs (Intel Xeon).", "Together these used 1.9 vCPU-minutes."]}}